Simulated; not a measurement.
{"material": "LiPdIn2", "structure_type": "space group Fm-3m", "space_group": "Fm-3m (225)", "method": "Plane-wave PAW DFT, on a perfect, fully ordered crystal. r²SCAN, PBEsol and RPBE each relaxed it at 0 K within its space group, and searched its primitive cell for a lower electronic or magnetic state. Each keeps its own lattice. The main method is r²SCAN, whose lattice and moments any further method takes, with no such search. Spin–orbit coupling is left out unless it's named. Each film or square line is a flawless single crystal at 295 K, with the bulk's bands, and with walls that are assumed to scatter every electron diffusely. Grain boundaries, liners, surface states and confinement are left out, so the narrowest widths only show that model's limit. It's solved in the relaxation-time approximation, in which each state takes the transport time of the nearest patch of the Fermi surface in the bulk's full Boltzmann solution for scattering by phonons. A mean is over 192 evenly spread orientations, as for long grains in series.", "lab_check": "This model passed its lab check on elemental metals' films. With diffuse faces the main method differed from 16 measured rises in resistivity of thin single-crystal films, of 6 elemental metals and nearly all from one laboratory, by 39% on average (12 too low), where our limit for passing is 50%, and gave about half of the one magnet's. It differed from 12 less certain values by a factor of 1.5 on average. An earlier study of this model missed a stricter limit on more films. Lines are unchecked. No compound has a firm check.", "conventional_cell_by_method": {"r²SCAN": {"a_A": 6.5544}, "PBEsol": {"a_A": 6.5133}, "RPBE": {"a_A": 6.7217}}, "primitive_cell_in_r²SCAN": {"vectors_A": [[0.0, 3.2772, 3.2772], [3.2772, 0.0, 3.2772], [3.2772, 3.2772, 0.0]], "fractional_sites": [["Li", 0.0, 0.0, 0.0], ["Pd", 0.5, 0.5, 0.5], ["In", 0.25, 0.25, 0.25], ["In", 0.75, 0.75, 0.75]]}, "largest_difference_from_a_fuller_solution_on_the_Cartesian_axes_at_5_to_20_nm_percent": {"r²SCAN": 0.6, "PBEsol": 0.5, "RPBE": 0.5, "r²SCAN with spin–orbit coupling": 0.5}, "widths_nm": [2, 3, 4, 5, 7, 10, 15, 20, 30, 50], "mean_resistivity_uohm_cm": {"r²SCAN": {"bulk": 9.55, "film": [35.8, 28.0, 23.9, 21.3, 18.1, 15.6, 13.6, 12.6, 11.5, 10.7], "line": [69.4, 49.9, 40.0, 34.0, 27.0, 21.7, 17.6, 15.5, 13.4, 11.8]}, "PBEsol": {"bulk": 9.84, "film": [36.3, 28.5, 24.3, 21.7, 18.5, 16.0, 13.9, 12.8, 11.8, 10.9], "line": [70.2, 50.5, 40.6, 34.5, 27.5, 22.1, 17.9, 15.8, 13.7, 12.0]}, "RPBE": {"bulk": 10.5, "film": [35.7, 28.2, 24.1, 21.6, 18.6, 16.2, 14.2, 13.2, 12.2, 11.5], "line": [67.9, 49.0, 39.5, 33.7, 27.0, 21.9, 18.0, 16.0, 14.0, 12.5]}, "r²SCAN with spin–orbit coupling": {"bulk": 9.76, "film": [36.4, 28.5, 24.3, 21.7, 18.5, 15.9, 13.9, 12.8, 11.7, 10.9], "line": [70.6, 50.7, 40.6, 34.5, 27.5, 22.1, 17.9, 15.7, 13.6, 12.0]}}, "least_and_most_of_the_orientations_tried_in_r²SCAN_uohm_cm": {"film": {"5 nm": [18.6, 23.8], "10 nm": [14.3, 16.8], "20 nm": [11.9, 13.0]}, "line": {"5 nm": [28.6, 36.6], "10 nm": [19.3, 22.9], "20 nm": [14.4, 16.0]}}, "by_top_face_in_r²SCAN_uohm_cm": {"(001), with the current along [110]": {"film": {"5 nm": 19.0, "10 nm": 14.6, "20 nm": 12.1}, "line": {"5 nm": 36.2, "10 nm": 22.6, "20 nm": 15.7}}, "(001), with the current at right angles to [110]": {"film": {"5 nm": 19.0, "10 nm": 14.6, "20 nm": 12.1}, "line": {"5 nm": 36.1, "10 nm": 22.6, "20 nm": 15.7}}, "(110), with the current along [1-10]": {"film": {"5 nm": 21.8, "10 nm": 16.1, "20 nm": 12.9}, "line": {"5 nm": 36.1, "10 nm": 22.6, "20 nm": 15.7}}, "(110), with the current at right angles to [1-10]": {"film": {"5 nm": 18.6, "10 nm": 14.3, "20 nm": 11.9}, "line": {"5 nm": 28.6, "10 nm": 19.3, "20 nm": 14.4}}, "(111), with the current along [10-1]": {"film": {"5 nm": 23.8, "10 nm": 16.8, "20 nm": 13.0}, "line": {"5 nm": 36.6, "10 nm": 22.9, "20 nm": 16.0}}, "(111), with the current at right angles to [10-1]": {"film": {"5 nm": 23.8, "10 nm": 16.8, "20 nm": 13.0}, "line": {"5 nm": 34.3, "10 nm": 21.9, "20 nm": 15.6}}}, "mean_resistivity_of_a_10_nm_line": {"range_across_methods_as_percent_of_their_mean": 1.7, "over_copper's_in_the_same_functional": {"r²SCAN": 2.68, "PBEsol": 2.76, "RPBE": 2.53, "r²SCAN with spin–orbit coupling": 2.72}}, "mean_resistivity_of_a_5_nm_line": {"range_across_methods_as_percent_of_their_mean": 2.5, "over_copper's_in_the_same_functional": {"r²SCAN": 2.34, "PBEsol": 2.4, "RPBE": 2.18, "r²SCAN with spin–orbit coupling": 2.38}}, "run_times": ["r²SCAN relaxation of the crystal, with a search for lower electronic states, in the DFT code (4 atoms): 37 s on 32 vCPUs (Intel Xeon).", "PBEsol relaxation of the crystal, with a search for lower electronic states, in the DFT code (4 atoms): 47 s on 32 vCPUs (AMD EPYC).", "RPBE relaxation of the crystal, with a search for lower electronic states, in the DFT code (4 atoms): 17 s on 32 vCPUs (AMD EPYC).", "r²SCAN phonons and phonon-limited resistivity, in the DFT code (4 atoms): 38 s on one H100.", "PBEsol phonons and phonon-limited resistivity, in the DFT code (4 atoms): 35 s on one H100.", "RPBE phonons and phonon-limited resistivity, in the DFT code (4 atoms): 71 s on one H100.", "r²SCAN with spin–orbit coupling phonons and phonon-limited resistivity, in the DFT code (4 atoms): 94 s on one H100."]}